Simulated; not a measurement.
{"formula": "NiPt6Ge", "space_group": "Fmmm", "property": "magnetocrystalline anisotropy and orbital moments", "method": {"name": "r²SCAN with spin–orbit coupling, in the projected form, by second variation, summed by tetrahedra", "program": "dft", "known_error": "On 20 ferromagnetic metals in our tests, given their measured structures and orders, it had the measured easy direction for 16 and the anisotropy constant within a factor of two for 10, but another order can reverse its sign. r²SCAN has no unique form for spins that can tilt. On 60 random magnets with small cells, in the DFT code but with smearing, older PAW data and coarser k-meshes, the spin–orbit part in its multicollinear form, which we trust less, differed from the projected form's by a median of 21%, and had the other sign for 6. In the projected form, second variation came within 10% of self-consistent runs for 56 of the 58 of those that had both."}, "notes": ["With so heavy an element, second variation can be a third off a self-consistent result.", "The anisotropy is for 0 K, and includes the dipolar energy. We haven't tested the orbital moments against measurements.", "An element's sites are numbered as they come in the structure.", "The remaining notes are on the crystal's structure and ground state.", "r²SCAN can give a metal moments that are too large, or that the real one lacks, and can choose the wrong order."], "values": {"anisotropy_constant_MJ_per_m3": 3.19, "anisotropy_energy_meV_per_magnetic_atom": 2.4, "easy_axis": "c", "hard_axis": "a", "direction_is_clear_of_the_k_point_error": true, "spin_magnetisation_T": 0.16, "orbital_moments_μB": {"spins along c": {"Ni": 0.014, "Pt1": 0.026, "Pt2": 0.029}, "spins along b": {"Ni": 0.01, "Pt1": 0.029, "Pt2": 0.029}}}, "structure": {"cell": {"a": 5.457, "b": 6.671, "c": 12.958}, "sites": [["Ni", "4a", 0, 0, 0], ["Pt", "8i", 0, 0, 0.2469], ["Pt", "16j", 0.25, 0.25, 0.113], ["Ge", "4b", 0, 0, 0.5]], "relaxed_in": "r²SCAN", "starting_structure": "a calculated one from the Alexandria database"}, "ground_state": {"method": "r²SCAN", "program": "dft", "energy_above_hull_meV_per_atom": 77, "magnetic_order": "ferromagnetic"}, "notes_on_the_results": {"notes": ["Spin–orbit coupling is added to the collinear state by second variation. In r²SCAN the spin moments within atomic spheres are Ni 0.82, Pt1 0.14, Pt2 0.15 μB.", "The easiest direction is c. Spins along b cost 2.35 meV per magnetic atom more, and along a, the hardest, 2.50. The barrier between the first two is K = 3.19 MJ/m³, to within about 0.19 from the k-points and how they are summed.", "In meV per magnetic atom, the energy along b less that along c is made of +2.08 from spin–orbit coupling in second variation with smearing, +0.27 from removing the smearing and +0.00 from the dipolar fields between the atoms (without a sample's shape). Half the change in each element's spin–orbit energy is Ni −0.24, Pt +2.32, Ge +0.01. That splits what two elements cause together equally between them, and would add up to the first part if second order were exact.", "Orbital moments are means over a site's atoms, projected on orthogonalised (Löwdin) atomic orbitals, in second variation, and positive where parallel to the atom's spin.", "The anisotropy field 2|K|/M would be 51.1 T and the hardness 12.76, but no field, magnetic hardness or energy product is given as a value where μ₀M is under 0.2 T.", "The dipolar part is summed over the spin density of the run without spin–orbit coupling. It leaves out each atom's field on itself, taking an atom to be all the points that lie nearest to it.", "In its projected form, r²SCAN sees the spin density only along the direction that is being tested, so a tilt of the spins away from that direction has no exchange field.", "The finest k-mesh has 8,748 points. The directions' energies are summed on it by tetrahedra, which have no smearing but converge more slowly with the k-mesh. The density, the spin and orbital moments and the elements' shares have a Gaussian smearing of 0.1 eV. The PAW data and the cutoff, of 627 eV, are the defaults of the DFT code."]}, "run_times": {"this_property": ["r²SCAN single point (8 atoms, 324 k-points, spin-polarised): 1.8 min on 4 vCPUs (Intel Xeon).", "NumPy and SciPy, dipolar sum over the spin density: 9 s on 4 vCPUs (Intel Xeon).", "r²SCAN single point with force-theorem magnetic anisotropy, continued from the converged state, 2 runs (8 atoms, 324 k-points, spin-polarised): 13 min (2,592-point k-mesh for the non-self-consistent bands) and 23 min (8,748-point k-mesh for the non-self-consistent bands) on 4 vCPUs (Intel Xeon).", "Together these used 2.5 vCPU-hours."]}}